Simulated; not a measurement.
{"formula": "La3Nb2P2N4", "space_group": "I4/mmm", "property": "plasma frequency and Fermi velocity", "method": {"name": "r²SCAN", "program": "The DFT code and BoltzTraP2 26.3.1", "known_error": "In our tests on 28 metals, its plasma frequencies missed the measured ones by 13% in the median and were mostly too high, most of all in the magnets Fe and FeSn, at 1.7 and 2.6 times the measured."}, "notes": ["BoltzTraP2 interpolated the bands from 1872 irreducible k-points. The sums over the Fermi surface are at 300 K, without spin–orbit coupling. The plasma frequency is Drude's, unscreened. All electrons are taken to have one mean free path λ, which isn't calculated. Correlations that make electrons heavier are left out."], "structure": {"cell": {"a": 4.15, "c": 22.219}, "sites": [["La", "2a", 0, 0, 0], ["La", "4e", 0, 0, 0.1645], ["Nb", "4e", 0, 0, 0.4122], ["P", "4e", 0, 0, 0.3034], ["N", "8g", 0, 0.5, 0.0761]], "relaxed_in": "r²SCAN", "starting_structure": "a calculated one from the Alexandria database"}, "values": {"plasma_frequency_eV": 2.39, "rms_fermi_velocity_1e5_m_per_s": 4.34, "resistivity_times_mean_free_path_1e-16_ohm_m2": 41.6, "lowest_plasma_frequency_eV": 0.59, "highest_plasma_frequency_eV": 2.9, "resistivity_times_mean_free_path_along_best_axis_1e-16_ohm_m2": 29.2, "resistivity_times_mean_free_path_along_worst_axis_1e-16_ohm_m2": 277}, "ground_state": {"method": "r²SCAN", "program": "dft", "energy_above_hull_meV_per_atom": 81, "magnetic_order": "none"}, "notes_on_the_results": {"notes": ["The plasma frequency is 2.90 eV in the ab plane and 0.59 along c, with a root mean square of 2.39. On their own k-mesh, these sums have 0.20 states per eV and atom at the Fermi level.", "The resistivity times λ is 29.2 × 10⁻¹⁶ Ω m² in the ab plane and 277 along c, with a harmonic mean of 41.6."]}, "run_times": {"this_property": ["r²SCAN single point with band energies (11 atoms, 256 k-points, bands at 60 k-points): 27 s on 4 vCPUs (Intel Xeon).", "r²SCAN single point with band energies, 8 runs (11 atoms, 256 k-points): from 13 s (bands at 684 k-points) to 84 s (bands at 1,872 k-points) on 16 vCPUs, summing to 4.0 min.", "BoltzTraP2, band interpolation and Boltzmann transport, 5 runs (11 atoms, 4 bands): from 2 s (60 irreducible k-points) to 22 s (1,872 irreducible k-points) on 4 vCPUs (AMD EPYC), summing to 34 s.", "Together these used 68 vCPU-minutes."]}}